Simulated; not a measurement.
{"formula": "BaTl2", "space_group": "P6_3/mmc", "property": "orbital make-up of the electronic states", "method": {"name": "r²SCAN, with Löwdin's projections of the states", "program": "our DFT code", "known_error": "In our tests on 61 crystals, our DFT code and VASP agreed within 0.05 eV on a centre and 1 point on a share nine times in ten, but another choice of orbitals often changes a share by 10 to 60% of itself, and typically moves a centre by 0.1 eV, or by 0.3 for an early metal's d and 0.7 for a metal's p."}, "notes": ["Our DFT code projects the states on free atoms' orbitals, made orthogonal by Löwdin's method, and our own script averages over energy, so counts and shares are approximate.", "A shell's centre is the mean energy of the middle 80% of its filled states, over all its element's atoms, and its marks are the means around their 10% and 90% points. Its count includes its share of the bonds, so a formally empty shell has one too.", "Energies are from the Fermi level, and states are counted down to −17 eV. A shell may have gaps between its marks, so its centre is a mean and needn't be a level. Weight in a distant band can pull a mark far out, and the centre too.", "Densities of states are of both spins, and are converged to about 5%, except beside narrow peaks and in dips. Those at the Fermi level are averaged over about 0.1 eV, so beside a steep edge they take in its tail.", "The rest of the states lies in shells that aren't named, such as most elements' outer s, or in no orbital, as between the atoms. Most metals' empty p shells aren't projected on, so their neighbours' counts and shares take in part of that weight.", "The empty d shell of Ba is projected on for the shares, and not for the counts.", "The d shell of Ba is wide enough to take in part of the neighbours' states, so its weight at the Fermi level can be too high.", "These states are calculated without spin–orbit coupling, which would split Ba 5p and Tl 6p."], "values": {"filled_shells": {"Ba 5p": {"electrons_per_atom": 5.9, "centre_eV": -14.36, "lower_mark_eV": -14.5, "upper_mark_eV": -13.7}, "Tl 6s": {"electrons_per_atom": 1.5, "centre_eV": -6.57, "lower_mark_eV": -8.4, "upper_mark_eV": -4.3}, "Tl 6p": {"electrons_per_atom": 2.3, "centre_eV": -2.08, "lower_mark_eV": -8.2, "upper_mark_eV": -0.7}}, "states_at_the_fermi_level_per_eV_per_atom": 0.12, "mean_states_per_eV_per_atom_in_ranges_from_the_fermi_level": {"−1.5 to 0 eV": 0.67, "−0.3 to 0 eV": 0.1, "0 to 0.3 eV": 0.35, "0 to 1.5 eV": 0.57}, "shares_at_the_fermi_level_percent": {"Tl 6p": 53, "Ba 5d": 33, "Tl 6s": 10, "the rest": 4}, "states_at_the_fermi_level_per_eV_per_atom_of_its_element": {"Ba 5d": 0.12, "Tl 6s": 0.018, "Tl 6p": 0.094}}, "structure": {"cell": {"a": 5.288, "c": 8.579}, "sites": [["Ba", "2b", 0, 0, 0.25], ["Tl", "4f", "1/3", "2/3", 0.0463]], "relaxed_in": "r²SCAN", "starting_structure": "a calculated one from the Materials Project"}, "ground_state": {"method": "r²SCAN", "program": "our DFT code", "energy_above_hull_meV_per_atom": 0, "magnetic_order": "none"}, "notes_on_the_results": {"notes": ["Within 1.5 eV of the Fermi level the density of states, per eV and atom and averaged over about 0.1 eV, is highest (1.42) at −0.95 eV. It stays above half of that from −1.53 to −0.68 eV, which reaches beyond those 1.5 eV. Within 1.5 eV of the Fermi level it is lowest (0.090) at −0.10 eV.", "The remaining notes are on the crystal's structure and ground state.", "Spin–orbit coupling takes the ground state's density of states at the Fermi level from 0.12 to 0.09 per eV per atom."]}, "run_times": {"this_property": ["Our DFT code, r²SCAN single point with density of states, 2 runs (6 atoms, 256 k-points, 1,568-point k-mesh for the density of states): 19 to 20 s each on 4 vCPUs (AMD EPYC).", "Of these, the runs added for the analysis of the shells (methods run: r²SCAN) used 76 vCPU-seconds.", "Of these, the runs added for the analysis of the Fermi level (methods run: r²SCAN) used 80 vCPU-seconds.", "A calculation may also rest on runs that weren't added for it."]}}